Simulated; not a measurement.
{"formula": "Na2CaPuCl8", "space_group": "P2/m", "property": "Bader charges", "method": {"name": "r²SCAN+U (U = 1 eV on Pu), with Bader's analysis of the density", "program": "our DFT code", "known_error": "In our tests on over 100 crystals, our DFT code's and VASP's mean charges of an element differed by 0.01 e in the median, and by about 0.3 e at most, in perchlorates, where our DFT code's match a calculation with all the electrons."}, "notes": ["Sites are numbered by element in the order of the structure's list, and are given only where an element's atoms differ by 0.05 e or more.", "A Bader charge is not an oxidation state: in a salt it's usually smaller, and in an alloy it also counts how the atoms share the space.", "Our own script averages the atoms' charges, and gives any maximum of the density on a bond between two like atoms of a non-metal or metalloid to those atoms.", "The values leave out spin–orbit coupling.", "The remaining notes are on the crystal's structure and ground state.", "r²SCAN+U can choose the wrong magnetic order, or give one to a crystal that really has none."], "caution": "The crystal's structure or ground state is in some doubt; see the notes after the results.", "values": {"mean_charges_e": {"Na": 0.89, "Ca": 1.61, "Pu": 2.32, "Cl": -0.71}, "charges_of_unlike_sites_e": {"Cl1": -0.83, "Cl2": -0.67, "Cl3": -0.68}, "mean_basin_volumes_Å3": {"Na": 9.6, "Ca": 13.6, "Pu": 18.1, "Cl": 35.6}}, "structure": {"cell": {"a": 6.252, "b": 8.347, "c": 6.52, "beta": 92.55}, "sites": [["Na", "2i", 0, 0.236, 0], ["Ca", "1g", 0.5, 0, 0.5], ["Pu", "1h", 0.5, 0.5, 0.5], ["Cl", "2m", 0.2294, 0, 0.1809], ["Cl", "2n", 0.2368, 0.5, 0.1807], ["Cl", "4o", 0.2815, 0.266, 0.6594]], "relaxed_in": "r²SCAN+U (U = 1 eV on Pu)", "starting_structure": "a calculated one from the Alexandria database"}, "ground_state": {"method": "r²SCAN+U", "program": "our DFT code", "energy_above_hull_meV_per_atom": 34, "magnetic_order": "ferromagnetic", "kind_of_order_is_decided_in_this_method": false}, "notes_on_the_results": {"notes": ["The remaining notes are on the crystal's structure and ground state.", "The ground state's moments on plutonium are the spins alone, without the orbital moments that spin–orbit coupling brings. The real moments on plutonium, and their order, may be quite different, or they may vanish.", "The magnetic order is undecided, since the lowest states are too close to rank with confidence.", "An order of the f orbitals strains the crystal by up to 0.8% and shifts atoms by up to 0.04 Å, which is averaged out in the structure that is given."]}, "run_times": {"this_property": ["Our DFT code, r²SCAN+U single point with Bader charges (12 atoms, 120 k-points, spin-polarised): 37 s on 16 vCPUs (AMD EPYC)."]}}